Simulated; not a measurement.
{"formula": "Na2Ti3O7", "space_group": "P2_1/m", "property": "the electronic and static permittivities, Born charges and optical vibrations at Γ", "method": {"name": "the dielectric response, starting from the crystal as relaxed in PBE+D3", "program": "our DFT code", "run_in": "PBE+D3", "as_run": ["Our DFT code calculated the response to a field and the vibrations at Γ by perturbation theory in PBE+D3, for the relaxed crystal."], "by_quantity": ["birefringence: PBE+D3, of the electrons alone, at long wavelengths; in size", "refractive index: PBE+D3, of the electrons alone, at long wavelengths"], "in_general": "Perturbation theory gives the electronic permittivity and, except in most magnets, the Born charges. Where it can't take the ground state's functional, another stands in. Harmonic vibrations give the ions' part. Against measurements, r²SCAN's electronic permittivity was typically 5% off (HSE06's 2%), at worst 31% high or 66% low, and the top frequency 3%. Across 120 crystals, r²SCAN's static permittivity was typically 4% off below 20, and 21% above. Our DFT code gives the electrons' response and force constants. A repeat uses VASP. Our own scripts take slopes where runs give only forces or Berry phases, impose symmetry and sum rules, find the modes, and apply Gonze and Lee's formulas."}, "notes": ["Our DFT code calculated the response to a field and the vibrations at Γ by perturbation theory in PBE+D3, for the relaxed crystal."], "values": {"electronic_permittivity": 4.52, "static_permittivity": 26.7, "refractive_index": 2.125, "birefringence": 0.298, "lowest_optical_vibration_at_Γ_in_cm⁻¹": 74, "highest_vibration_at_Γ_without_the_longitudinal_shift_in_cm⁻¹": 891, "highest_vibration_at_Γ_with_the_longitudinal_shift_in_cm⁻¹": 935}, "structure": {"cell": {"a": 8.531, "b": 3.793, "c": 9.138, "beta": 101.76}, "sites": [["Na", "2e", -0.0018, 0.25, 0.1578], ["Na", "2e", 0.1832, 0.25, 0.5863], ["Ti", "2e", 0.5307, 0.25, 0.2801], ["Ti", "2e", 0.6482, 0.25, 0.9858], ["Ti", "2e", 0.751, 0.25, 0.6769], ["O", "2e", 0.3016, 0.25, 0.3167], ["O", "2e", 0.4135, 0.25, 0.0428], ["O", "2e", 0.5145, 0.25, 0.7534], ["O", "2e", 0.6488, 0.25, 0.4633], ["O", "2e", 0.7206, 0.25, 0.1889], ["O", "2e", 0.828, 0.25, 0.9099], ["O", "2e", 0.9466, 0.25, 0.6527]], "relaxed_in": "PBE+D3", "starting_structure": "a measured one from the Crystallography Open Database"}, "notes_on_the_results": {"notes": ["Electronic permittivity ε∞, with the ions held: 4.84 along b, and from 3.74 to 4.98 in the plane of a and c, with a mean of 4.52. Well below the gap and above the vibrations, the mean gives a refractive index of 2.125, and the birefringence is 0.298.", "Born charges in e, as means over directions, with their range over an element's sites: Na +1.20 to +1.21, Ti +4.55 to +5.00, O −2.72 to −1.94.", "Static permittivity, with the ions free and the cell held: 24.9 along b, and from 9.10 to 46.0 in the plane of a and c, with a mean of 26.7. Of the 22.2 that the ions add to the mean, 5.29 comes from the vibration at 75 cm⁻¹ (kinetic energy 87% Na), 3.16 from that at 202 cm⁻¹ (45% Na, 31% Ti and 24% O) and 2.36 from that at 424 cm⁻¹ (88% O and 12% Ti). The polar vibrations' mean frequency, weighted by what each adds and taken over inverse squares, is 132 cm⁻¹.", "Optical vibrations at Γ, without the longitudinal shift, run from 74 to 891 cm⁻¹, and number 69. The lowest one's kinetic energy is 89% Na, and the highest one's 82% O and 17% Ti. With the field that a long polar wave brings, the highest frequency in any direction is 935 cm⁻¹."]}, "run_times": {"this_calculation": ["Our DFT code, PBE+D3 DFPT Γ-point phonons, permittivity and Born charges with their ground state (24 atoms, 36 k-points, 128-point k-mesh for the field's response in a reduced basis): 6.2 min on 16 vCPUs (AMD EPYC)."]}}